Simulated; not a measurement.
{"formula": "Ag2GeS3", "space_group": "Cc", "property": "surface energy and band edges", "of": {"face": "(0 0 1)", "terminations": ["half a plane of S, with 2 S at 0.37 Å beneath it as cut", "half a plane of S, with 2 Ag at 2.16 Å beneath it as cut"]}, "method": {"name": "r²SCAN on a slab", "program": "dft"}, "notes": ["The cut leaves half of one plane on each side, and a face that ends in a whole plane can have very different values.", "The cut breaks 7.2 Ag–S (2.51 to 2.61 Å) and 2.4 Ge–S (2.31 to 2.34 Å) bonds per nm², for the two new faces together.", "The slab's two sides differ, so its energy and stress are their means, and any pair of numbers is in the order of the terminations.", "The slab is bare and stoichiometric. A learned potential (PET-OMat) chose its cut.", "The remaining notes are on the crystal's structure and ground state.", "r²SCAN puts Cu's and Ag's filled d levels too high, so such a compound's gap is typically 0.6 to 1.1 eV too narrow, and can close."], "caution": "Some of these results are doubtful; see the notes after them.", "values": {"mean_surface_energy_J_per_m2": null, "ionisation_energy_eV": null, "electron_affinity_eV": null}, "structure": {"cell": {"a": 6.739, "b": 12.371, "c": 6.639, "beta": 105.44}, "sites": [["Ag", "4a", 0, 0.0971, 0], ["Ag", "4a", 0.0213, 0.2593, 0.5112], ["Ge", "4a", 0.4751, 0.0804, 0.4801], ["S", "4a", 0.1058, 0.4334, 0.3427], ["S", "4a", 0.1252, 0.2753, 0.9027], ["S", "4a", 0.1406, 0.0812, 0.3997]], "relaxed_in": "r²SCAN", "starting_structure": "a calculated one from the Open Quantum Materials Database", "slab": {"atoms": 72, "thickness_A": 19.2, "surface_cell": {"a": 7.04, "b": 11.85, "gamma": 87.1}}}, "ground_state": {"method": "r²SCAN", "program": "dft", "energy_above_hull_meV_per_atom": 7, "magnetic_order": "none"}, "notes_on_the_results": {"notes": ["As cut, the slab has an electric field inside, from a polar cut or from charge that passes between its sides, and it wasn't relaxed. Another termination of this face needn't have one. Such a field tilts a slab's levels, and makes its energy depend on its thickness. So its figures are unreliable, and none is given as a value.", "The remaining notes are on the crystal's structure and ground state.", "Started from a learned potential's guess instead, DFT relaxes the crystal into another form, with space group Cc and 21.77 Å³ per atom, which is 7 meV per atom lower.", "The crystal lies 7 meV per atom above another structure of this formula, one from our own calculations in space group Cc too but with its atoms arranged differently."], "on_the_method": {"known_error": "None applies, since it gives no value."}}, "run_times": {"this_property": ["The learned potential PET-OMat, first guess at the structure, which DFT may not use (12 atoms): 8 s on 4 vCPUs (AMD EPYC).", "The learned potential PET-OMat, screening and relaxations of candidate slabs, 5 runs (at most 128 atoms): from 57 s (1 face) to 6.2 min (14 faces) on 16 vCPUs (AMD EPYC), summing to 13 min.", "r²SCAN single point, 25 runs: from 19 s (24 atoms, 25 k-points, cell with vacuum) to 8.7 min (120 atoms, 30 k-points, cell with vacuum) on 16 vCPUs (AMD EPYC), summing to 43 min.", "r²SCAN single point, 7 runs: from 20 s (24 atoms, 9 k-points, cell with vacuum) to 48 s (12 atoms, 160 k-points) on 4 vCPUs (AMD EPYC), summing to 3.8 min.", "r²SCAN relaxation in a fixed cell, 4 runs (16 k-points, cell with vacuum): from 30 s (24 atoms, 7 steps) to 58 s (36 atoms, 8 steps) on 16 vCPUs (AMD EPYC), summing to 2.6 min.", "r²SCAN single point with band energies, 2 runs (36 atoms, 25 k-points, bands at 20 k-points, cell with vacuum): 53 to 54 s each on 16 vCPUs (AMD EPYC).", "r²SCAN single point with band energies, 2 runs (12 atoms, bands at 1 k-point): 16 s (4×4×4 k-mesh) and 17 s (80 k-points) on 4 vCPUs (AMD EPYC).", "HSE06 single point with band energies (12 atoms, 4×4×4 k-mesh, bands at 1 k-point): 32 s on 16 vCPUs (AMD EPYC).", "HSE06 single point, 2 runs (24 atoms, 9 k-points, cell with vacuum): 59 s to 1.9 min each on 16 vCPUs.", "Together these used 17 vCPU-hours.", "These runs were for 10 cuts of its faces together."]}}